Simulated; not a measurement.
{"material": "amorphous Si₁O₁.₄₅N₀.₃₆ on SiGe", "family": "amorphous insulators on silicon, germanium and other cubic channels", "design": {"channel": "SiGe", "host": "Si", "guest": "Si", "share": 0.3, "nitrogen": 0.2}, "what": "one periodic stack of amorphous Si₁O₁.₄₅N₀.₃₆ and SiGe(001), with two interfaces", "formula": "Ge44N20O84Si93", "method": "A stack is periodic, with two abrupt interfaces on SiGe(001), and has no native oxide, interlayer, hydrogen or fixed charge. The insulator has just enough extra anions to take the electrons of the faces' cut bonds. The channel is an unstrained, ordered cell of eight atoms, and not a random alloy. The insulator was melted and quenched between the faces by the learned potential PET-MAD, with every mass set to 25 u, under restraints that keep the channel whole, its back bonds free of anions, the anions apart and the film unpolarised. Then r²SCAN relaxed it for up to about eight steps at one k-point, with the channel's inner planes held, and lined up the two sides by the potentials at their atoms. The insulator's edges are medians over 6 cells of the glass alone, which PET-MAD quenched and r²SCAN relaxed. They are from PBE0 with 1/ε∞ of exact exchange, in one snapshot of PET-MAD's zero-point and 300 K vibrations. The channel's edges are HSE06's at r²SCAN's lattice, with the valence edge raised as spin–orbit coupling raises r²SCAN's. The code is our DFT code, but for the channel's lattice and spin–orbit shift and the glass's ε∞, which are VASP's.", "check_against_measurements": {"summary": "This method failed its check, against internal photoemission from one group on 12 channels and photoemission from seven groups on silicon. Between channels, a change in the insulator's conduction edge over the channel's valence edge was 0.68 eV off (root mean square), where 0.5 was allowed and predicting no change gives 0.70. A change of insulator was 0.69 eV off for electrons, against 0.64, and 0.87 for holes, against 0.92. Without silica, both were about twice as far off as predicting no change. Against internal photoemission, the conduction edges of insulators other than silica lay 0.5 eV too low on silicon, on average, and 0.5 eV too high on germanium. Barriers for holes were 0.7 eV too high on average, and Al₂O₃'s and HfO₂'s on silicon 0.9 to 2.3 eV too high. Nine of the alloy channels weren't compared, SiGe among them. The channel's gap, which the barrier for electrons subtracts, is unchecked, as are the density, the permittivity and the bonds.", "properties": {}}, "caveats": ["The potential feels no long-range field, and it sets where the ions near the interface end up, and so the interface's dipole. Melting eight pairs again in r²SCAN moved their mean barriers by up to 0.7 eV, and the standard errors leave that out.", "A stack has a gap if r²SCAN gives it over 0.3 eV at its one k-point. The others are averaged in, and the mean is unsound if they are the majority.", "By our own rule, a cell is partly crystallised if its cations' strongest Bragg peak is over half a perfect crystal's. Glassy ones have 0.15 to 0.4 of it, and some lie between.", "The hybrid's gaps of these glasses can miss those of real films by about 2 eV either way. Silica's is 9.9 eV against a measured 8.9 (Afanas'ev and Stesmans, 2000)."], "this_stack": {"electron_barrier_ev": null, "hole_barrier_ev": null, "r2scan_gap_at_one_k_point_ev": 0.196}, "mean_of_all_stacks": {"electron_barrier_ev": null, "hole_barrier_ev": null, "percent_with_a_gap": 40.0}, "partly_crystallised": false, "strongest_bragg_peak_of_the_cations": 0.189, "mean_atom_of_the_channel_faces": {"bonds_to_insulator_anions": 1.75, "bonds_to_insulator_cations": 0.062, "bonds_along_the_face": 0.0, "share_with_under_four_bonds": 0.375}, "largest_force_left_ev_angstrom": 0.077, "quench_ps": 13.8, "structure_from_learned_potential": {"lattice_angstrom": [[11.106, 0.0, 0.0], [0.0, 11.106, 0.0], [0.0, 0.0, 31.956]], "sites_fractional": [["Si", 0.0187, 0.9703, 0.4469], ["Ge", 0.2878, 0.286, 0.426], ["Si", 0.0162, 0.5089, 0.4273], ["Ge", 0.2181, 0.6949, 0.4271], ["Si", 0.5166, 0.0003, 0.4365], ["Ge", 0.8216, 0.2974, 0.4311], ["Si", 0.4999, 0.4665, 0.4524], ["Ge", 0.7407, 0.7378, 0.4223], ["Si", 0.1298, 0.3782, 0.3864], ["Ge", 0.3848, 0.1158, 0.3923], ["Si", 0.1285, 0.8696, 0.3934], ["Ge", 0.4079, 0.6141, 0.4], ["Si", 0.633, 0.3789, 0.3991], ["Ge", 0.9049, 0.1171, 0.3954], ["Si", 0.6293, 0.889, 0.3875], ["Ge", 0.8892, 0.6257, 0.3847], ["Si", 0.0096, 0.2466, 0.347], ["Ge", 0.2472, 0.0003, 0.3491], ["Si", 0.0085, 0.7577, 0.3459], ["Ge", 0.2608, 0.5103, 0.3487], ["Si", 0.5114, 0.2519, 0.351], ["Ge", 0.7594, 0.0131, 0.3481], ["Si", 0.5052, 0.7522, 0.3495], ["Ge", 0.7435, 0.4997, 0.3483], ["Si", 0.1223, 0.125, 0.3041], ["Ge", 0.3778, 0.375, 0.3041], ["Si", 0.1223, 0.625, 0.3041], ["Ge", 0.3778, 0.875, 0.3041], ["Si", 0.6223, 0.125, 0.3041], ["Ge", 0.8778, 0.375, 0.3041], ["Si", 0.6223, 0.625, 0.3041], ["Ge", 0.8778, 0.875, 0.3041], ["Si", 0.0027, 0.0, 0.2607], ["Ge", 0.2472, 0.25, 0.2607], ["Si", 0.0027, 0.5, 0.2607], ["Ge", 0.2472, 0.75, 0.2607], ["Si", 0.5027, 0.0, 0.2607], ["Ge", 0.7472, 0.25, 0.2607], ["Si", 0.5027, 0.5, 0.2607], ["Ge", 0.7472, 0.75, 0.2607], ["Si", 0.1223, 0.375, 0.2172], ["Ge", 0.3778, 0.125, 0.2172], ["Si", 0.1223, 0.875, 0.2172], ["Ge", 0.3778, 0.625, 0.2172], ["Si", 0.6223, 0.375, 0.2172], ["Ge", 0.8778, 0.125, 0.2172], ["Si", 0.6223, 0.875, 0.2172], ["Ge", 0.8778, 0.625, 0.2172], ["Si", 0.0027, 0.25, 0.1738], ["Ge", 0.2472, 0.0, 0.1738], ["Si", 0.0027, 0.75, 0.1738], ["Ge", 0.2472, 0.5, 0.1738], ["Si", 0.5027, 0.25, 0.1738], ["Ge", 0.7472, 0.0, 0.1738], ["Si", 0.5027, 0.75, 0.1738], ["Ge", 0.7472, 0.5, 0.1738], ["Si", 0.1223, 0.125, 0.1303], ["Ge", 0.3778, 0.375, 0.1303], ["Si", 0.1223, 0.625, 0.1303], ["Ge", 0.3778, 0.875, 0.1303], ["Si", 0.6223, 0.125, 0.1303], ["Ge", 0.8778, 0.375, 0.1303], ["Si", 0.6223, 0.625, 0.1303], ["Ge", 0.8778, 0.875, 0.1303], ["Si", 0.9923, 0.008, 0.0861], ["Ge", 0.247, 0.246, 0.0874], ["Si", 0.0046, 0.4976, 0.0845], ["Ge", 0.2519, 0.7439, 0.0883], ["Si", 0.5043, 0.9998, 0.0882], ["Ge", 0.7437, 0.249, 0.0878], ["Si", 0.5091, 0.5026, 0.0865], ["Ge", 0.7485, 0.7474, 0.0839], ["Si", 0.12, 0.3594, 0.0422], ["Ge", 0.3867, 0.1293, 0.0462], ["Si", 0.128, 0.8826, 0.0503], ["Ge", 0.3897, 0.6282, 0.0417], ["Si", 0.6326, 0.3812, 0.0441], ["Ge", 0.8218, 0.0889, 0.0418], ["Si", 0.636, 0.8964, 0.0425], ["Ge", 0.8694, 0.6091, 0.0368], ["Si", 0.9996, 0.2516, 0.9895], ["Ge", 0.2792, 0.9769, 0.0057], ["Si", 0.0374, 0.7267, 0.0165], ["Ge", 0.2844, 0.4651, 0.0031], ["Si", 0.5017, 0.2628, 0.0034], ["Ge", 0.692, 0.0424, 0.9734], ["Si", 0.4826, 0.7975, 0.0054], ["Ge", 0.783, 0.4328, 0.9838], ["O", 0.4033, 0.5772, 0.7155], ["Si", 0.3143, 0.6623, 0.8273], ["Si", 0.4145, 0.3657, 0.6785], ["N", 0.6417, 0.5876, 0.886], ["Si", 0.288, 0.83, 0.6652], ["Si", 0.1337, 0.8375, 0.821], ["Si", 0.6641, 0.4336, 0.6363], ["O", 0.0155, 0.1452, 0.7685], ["O", 0.2078, 0.0448, 0.7386], ["N", 0.6384, 0.6564, 0.4516], ["Si", 0.6842, 0.0311, 0.7347], ["O", 0.5473, 0.0181, 0.6355], ["O", 0.6861, 0.3358, 0.8713], ["O", 0.0951, 0.0559, 0.4795], ["O", 0.8612, 0.2912, 0.9981], ["Si", 0.5014, 0.1175, 0.7942], ["N", 0.6131, 0.0074, 0.5335], ["O", 0.8558, 0.375, 0.5401], ["N", 0.2685, 0.516, 0.947], ["O", 0.4744, 0.4193, 0.9002], ["Si", 0.6873, 0.9978, 0.6471], ["O", 0.9828, 0.1085, 0.9748], ["Si", 0.1156, 0.3321, 0.5668], ["N", 0.1442, 0.6213, 0.711], ["Si", 0.3532, 0.8574, 0.9203], ["Si", 0.4746, 0.6157, 0.6723], ["O", 0.4604, 0.3462, 0.5704], ["Si", 0.3434, 0.9898, 0.736], ["O", 0.468, 0.9133, 0.4746], ["O", 0.667, 0.3347, 0.7158], ["O", 0.8419, 0.2188, 0.478], ["O", 0.8389, 0.7584, 0.8916], ["N", 0.5193, 0.4704, 0.6548], ["O", 0.2726, 0.2984, 0.9075], ["Si", 0.1408, 0.6342, 0.7651], ["O", 0.2727, 0.801, 0.8311], ["O", 0.63, 0.2688, 0.5228], ["O", 0.5722, 0.7522, 0.5267], ["O", 0.1385, 0.8211, 0.6639], ["O", 0.8096, 0.0333, 0.7607], ["O", 0.2808, 0.6212, 0.7803], ["O", 0.6589, 0.773, 0.8479], ["Si", 0.0645, 0.0353, 0.9397], ["O", 0.2065, 0.2694, 0.7646], ["Si", 0.3761, 0.235, 0.5576], ["O", 0.895, 0.5593, 0.5891], ["O", 0.1364, 0.9806, 0.828], ["N", 0.5502, 0.4982, 0.5042], ["Si", 0.2046, 0.0537, 0.8652], ["O", 0.0964, 0.7708, 0.7773], ["O", 0.017, 0.9601, 0.5493], ["Si", 0.6319, 0.6333, 0.503], ["O", 0.7334, 0.8666, 0.6632], ["O", 0.5925, 0.1412, 0.8342], ["Si", 0.9621, 0.5115, 0.9043], ["O", 0.5964, 0.126, 0.7565], ["O", 0.9012, 0.4654, 0.9476], ["O", 0.7244, 0.2969, 0.6427], ["Si", 0.8859, 0.2392, 0.5255], ["Si", 0.122, 0.3525, 0.6661], ["O", 0.9341, 0.6672, 0.6754], ["O", 0.8661, 0.5448, 0.8696], ["N", 0.713, 0.0934, 0.6868], ["N", 0.1004, 0.1267, 0.8974], ["O", 0.265, 0.1615, 0.8403], ["O", 0.785, 0.6294, 0.8076], ["Si", 0.1801, 0.6396, 0.9399], ["O", 0.6115, 0.3559, 0.7958], ["N", 0.3915, 0.8848, 0.974], ["O", 0.0384, 0.7908, 0.8542], ["Si", 0.6782, 0.2637, 0.8273], ["O", 0.8225, 0.1204, 0.5439], ["O", 0.0913, 0.4762, 0.5566], ["Si", 0.5501, 0.7039, 0.8699], ["N", 0.0643, 0.4085, 0.879], ["O", 0.192, 0.0216, 0.9632], ["Si", 0.6215, 0.4419, 0.8996], ["Si", 0.0745, 0.6908, 0.6674], ["O", 0.0078, 0.9024, 0.9277], ["Si", 0.2867, 0.2649, 0.8061], ["Si", 0.9524, 0.8431, 0.5291], ["Si", 0.8905, 0.529, 0.6867], ["O", 0.3902, 0.1245, 0.5922], ["O", 0.5898, 0.1136, 0.4587], ["N", 0.3199, 0.9588, 0.6351], ["Si", 0.7456, 0.2414, 0.6899], ["N", 0.3382, 0.6823, 0.6537], ["O", 0.5823, 0.166, 0.9767], ["Si", 0.1269, 0.2832, 0.9053], ["O", 0.4219, 0.2353, 0.6556], ["Si", 0.3249, 0.9904, 0.583], ["Si", 0.5705, 0.1412, 0.5087], ["Si", 0.4233, 0.0831, 0.6519], ["Si", 0.7657, 0.6587, 0.8592], ["O", 0.6248, 0.5401, 0.7508], ["Si", 0.7567, 0.6015, 0.7602], ["O", 0.9169, 0.4218, 0.4495], ["O", 0.303, 0.9712, 0.8921], ["N", 0.2635, 0.4231, 0.6742], ["O", 0.0011, 0.4353, 0.6754], ["O", 0.4017, 0.8972, 0.5546], ["Si", 0.1461, 0.4776, 0.8389], ["N", 0.0394, 0.6428, 0.919], ["N", 0.0351, 0.2191, 0.5401], ["O", 0.8091, 0.2295, 0.806], ["O", 0.148, 0.6673, 0.9909], ["O", 0.4734, 0.7919, 0.9025], ["O", 0.1089, 0.3131, 0.617], ["O", 0.4126, 0.0032, 0.7818], ["N", 0.397, 0.3527, 0.9797], ["Si", 0.5816, 0.4, 0.749], ["O", 0.4208, 0.2367, 0.7929], ["O", 0.4195, 0.0663, 0.7028], ["N", 0.3823, 0.3741, 0.4555], ["Si", 0.6732, 0.7955, 0.7018], ["O", 0.0998, 0.6303, 0.6205], ["O", 0.2456, 0.76, 0.923], ["Si", 0.7537, 0.9986, 0.5557], ["N", 0.1122, 0.6021, 0.4512], ["O", 0.6638, 0.4144, 0.9479], ["O", 0.812, 0.8689, 0.5411], ["N", 0.6672, 0.4566, 0.582], ["O", 0.8607, 0.5201, 0.7363], ["O", 0.0777, 0.308, 0.9524], ["O", 0.4263, 0.1642, 0.5163], ["O", 0.7664, 0.5149, 0.6598], ["O", 0.6168, 0.9029, 0.7308], ["Si", 0.9795, 0.7771, 0.8995], ["O", 0.4521, 0.3626, 0.7283], ["Si", 0.0311, 0.5986, 0.5772], ["Si", 0.7982, 0.4987, 0.5585], ["O", 0.9598, 0.8638, 0.4772], ["Si", 0.516, 0.887, 0.523], ["O", 0.3288, 0.8579, 0.7143], ["O", 0.0137, 0.7181, 0.5461], ["O", 0.7592, 0.7242, 0.7325], ["O", 0.864, 0.2395, 0.7207], ["O", 0.2487, 0.2961, 0.5509], ["Si", 0.0919, 0.0744, 0.5313], ["Si", 0.3587, 0.3976, 0.9293], ["O", 0.763, 0.0107, 0.6053], ["O", 0.763, 0.6007, 0.5239], ["O", 0.5777, 0.7119, 0.6778], ["O", 0.2585, 0.3911, 0.8274], ["Si", 0.1324, 0.1692, 0.7395], ["O", 0.1137, 0.2277, 0.6931], ["O", 0.2235, 0.5896, 0.8591], ["Si", 0.5749, 0.3945, 0.5443], ["Si", 0.2755, 0.5721, 0.6903], ["Si", 0.873, 0.1658, 0.7654], ["O", 0.4519, 0.6463, 0.8379], ["O", 0.0785, 0.531, 0.7964], ["O", 0.2194, 0.0452, 0.5531]]}, "structure_after_r2scan": {"lattice_angstrom": [[11.106, 0.0, 0.0], [0.0, 11.106, 0.0], [0.0, 0.0, 31.956]], "sites_fractional": [["Si", 0.0157, 0.9736, 0.4436], ["Ge", 0.2812, 0.2831, 0.4238], ["Si", 0.0118, 0.502, 0.4276], ["Ge", 0.2127, 0.6876, 0.4263], ["Si", 0.5097, 0.0031, 0.4343], ["Ge", 0.8161, 0.2898, 0.4312], ["Si", 0.4915, 0.4638, 0.4502], ["Ge", 0.7335, 0.7385, 0.4207], ["Si", 0.1265, 0.377, 0.385], ["Ge", 0.3767, 0.1136, 0.391], ["Si", 0.1258, 0.8638, 0.3926], ["Ge", 0.4068, 0.6168, 0.4007], ["Si", 0.6309, 0.3751, 0.3999], ["Ge", 0.9016, 0.117, 0.3943], ["Si", 0.6274, 0.8914, 0.3868], ["Ge", 0.8849, 0.6233, 0.3864], ["Si", 0.0081, 0.2456, 0.3461], ["Ge", 0.2433, 0.9957, 0.3479], ["Si", 0.003, 0.7533, 0.3459], ["Ge", 0.2597, 0.5107, 0.3486], ["Si", 0.509, 0.2501, 0.3508], ["Ge", 0.7582, 0.0124, 0.3469], ["Si", 0.5035, 0.7519, 0.349], ["Ge", 0.7407, 0.4972, 0.3485], ["Si", 0.1223, 0.125, 0.3041], ["Ge", 0.3778, 0.375, 0.3041], ["Si", 0.1223, 0.625, 0.3041], ["Ge", 0.3778, 0.875, 0.3041], ["Si", 0.6223, 0.125, 0.3041], ["Ge", 0.8778, 0.375, 0.3041], ["Si", 0.6223, 0.625, 0.3041], ["Ge", 0.8778, 0.875, 0.3041], ["Si", 0.0027, 0.0, 0.2607], ["Ge", 0.2472, 0.25, 0.2607], ["Si", 0.0027, 0.5, 0.2607], ["Ge", 0.2472, 0.75, 0.2607], ["Si", 0.5027, 0.0, 0.2607], ["Ge", 0.7472, 0.25, 0.2607], ["Si", 0.5027, 0.5, 0.2607], ["Ge", 0.7472, 0.75, 0.2607], ["Si", 0.1223, 0.375, 0.2172], ["Ge", 0.3778, 0.125, 0.2172], ["Si", 0.1223, 0.875, 0.2172], ["Ge", 0.3778, 0.625, 0.2172], ["Si", 0.6223, 0.375, 0.2172], ["Ge", 0.8778, 0.125, 0.2172], ["Si", 0.6223, 0.875, 0.2172], ["Ge", 0.8778, 0.625, 0.2172], ["Si", 0.0027, 0.25, 0.1738], ["Ge", 0.2472, 0.0, 0.1738], ["Si", 0.0027, 0.75, 0.1738], ["Ge", 0.2472, 0.5, 0.1738], ["Si", 0.5027, 0.25, 0.1738], ["Ge", 0.7472, 0.0, 0.1738], ["Si", 0.5027, 0.75, 0.1738], ["Ge", 0.7472, 0.5, 0.1738], ["Si", 0.1223, 0.125, 0.1303], ["Ge", 0.3778, 0.375, 0.1303], ["Si", 0.1223, 0.625, 0.1303], ["Ge", 0.3778, 0.875, 0.1303], ["Si", 0.6223, 0.125, 0.1303], ["Ge", 0.8778, 0.375, 0.1303], ["Si", 0.6223, 0.625, 0.1303], ["Ge", 0.8778, 0.875, 0.1303], ["Si", 0.9922, 0.0091, 0.0866], ["Ge", 0.2427, 0.2492, 0.0877], ["Si", 0.0006, 0.5011, 0.084], ["Ge", 0.2505, 0.7463, 0.088], ["Si", 0.4986, 0.0023, 0.0875], ["Ge", 0.7434, 0.2505, 0.0869], ["Si", 0.5066, 0.5047, 0.0861], ["Ge", 0.7449, 0.7487, 0.0835], ["Si", 0.1127, 0.3603, 0.042], ["Ge", 0.3771, 0.1298, 0.0451], ["Si", 0.1227, 0.8825, 0.0496], ["Ge", 0.3804, 0.6225, 0.0402], ["Si", 0.6218, 0.3771, 0.0428], ["Ge", 0.8198, 0.0859, 0.0433], ["Si", 0.6223, 0.8904, 0.041], ["Ge", 0.8595, 0.6085, 0.0355], ["Si", 0.9903, 0.2554, 0.9897], ["Ge", 0.2676, 0.9788, 0.0049], ["Si", 0.0298, 0.7231, 0.0181], ["Ge", 0.2728, 0.4627, 0.002], ["Si", 0.4901, 0.2618, 0.0017], ["Ge", 0.6837, 0.0422, 0.9783], ["Si", 0.4651, 0.797, 0.0047], ["Ge", 0.7662, 0.4307, 0.9837], ["O", 0.3809, 0.58, 0.713], ["Si", 0.2952, 0.6666, 0.8254], ["Si", 0.3936, 0.3727, 0.6757], ["N", 0.6235, 0.5908, 0.8851], ["Si", 0.2671, 0.8369, 0.6627], ["Si", 0.1126, 0.8393, 0.8202], ["Si", 0.6442, 0.4409, 0.6337], ["O", 0.9959, 0.1559, 0.766], ["O", 0.186, 0.0515, 0.736], ["N", 0.6214, 0.6689, 0.4493], ["Si", 0.6644, 0.0395, 0.7323], ["O", 0.5291, 0.0235, 0.6334], ["O", 0.6679, 0.3408, 0.8688], ["O", 0.0882, 0.0628, 0.4761], ["O", 0.8512, 0.2913, 0.9977], ["Si", 0.4823, 0.1253, 0.791], ["N", 0.5991, 0.0154, 0.5308], ["O", 0.8409, 0.3816, 0.5376], ["N", 0.2548, 0.5171, 0.9462], ["O", 0.4578, 0.421, 0.8984], ["Si", 0.6683, 0.9988, 0.6453], ["O", 0.9771, 0.1104, 0.977], ["Si", 0.0995, 0.3399, 0.5643], ["N", 0.1234, 0.6284, 0.7092], ["Si", 0.3354, 0.8601, 0.9186], ["Si", 0.4536, 0.6222, 0.6706], ["O", 0.4464, 0.3513, 0.5678], ["Si", 0.3221, 0.998, 0.7331], ["O", 0.4578, 0.9171, 0.472], ["O", 0.6464, 0.3421, 0.7123], ["O", 0.827, 0.2099, 0.4787], ["O", 0.8217, 0.7618, 0.8913], ["N", 0.4994, 0.4784, 0.6523], ["O", 0.2562, 0.3006, 0.9056], ["Si", 0.1199, 0.6388, 0.7634], ["O", 0.253, 0.8053, 0.8291], ["O", 0.6148, 0.2768, 0.5193], ["O", 0.5589, 0.7581, 0.5252], ["O", 0.1174, 0.8287, 0.6619], ["O", 0.7888, 0.0432, 0.7587], ["O", 0.2602, 0.6263, 0.7783], ["O", 0.6419, 0.7758, 0.8467], ["Si", 0.0518, 0.0372, 0.94], ["O", 0.1897, 0.2761, 0.7611], ["Si", 0.3614, 0.2406, 0.5551], ["O", 0.8785, 0.567, 0.5862], ["O", 0.1108, 0.9819, 0.828], ["N", 0.5361, 0.5042, 0.5014], ["Si", 0.1832, 0.0566, 0.8637], ["O", 0.0739, 0.7747, 0.7763], ["O", 0.0026, 0.9696, 0.5452], ["Si", 0.6168, 0.6399, 0.5003], ["O", 0.7132, 0.8705, 0.6643], ["O", 0.576, 0.1459, 0.8304], ["Si", 0.9445, 0.5141, 0.9043], ["O", 0.5745, 0.1362, 0.7525], ["O", 0.8828, 0.4647, 0.9468], ["O", 0.7032, 0.3035, 0.6396], ["Si", 0.8698, 0.2436, 0.5255], ["Si", 0.1007, 0.3595, 0.6633], ["O", 0.9129, 0.6747, 0.6736], ["O", 0.8498, 0.5495, 0.8695], ["N", 0.6947, 0.0987, 0.6839], ["N", 0.0837, 0.1297, 0.8977], ["O", 0.2361, 0.165, 0.837], ["O", 0.7646, 0.6273, 0.807], ["Si", 0.165, 0.6408, 0.9397], ["O", 0.5917, 0.3606, 0.7929], ["N", 0.3787, 0.8849, 0.9726], ["O", 0.0234, 0.7873, 0.8545], ["Si", 0.6596, 0.27, 0.8246], ["O", 0.804, 0.1346, 0.5494], ["O", 0.0765, 0.4845, 0.5541], ["Si", 0.5321, 0.7064, 0.8681], ["N", 0.047, 0.4124, 0.8784], ["O", 0.1821, 0.0212, 0.9617], ["Si", 0.6045, 0.4443, 0.8984], ["Si", 0.0532, 0.6986, 0.6656], ["O", 0.9932, 0.905, 0.9278], ["Si", 0.2645, 0.2695, 0.8038], ["Si", 0.9396, 0.8515, 0.5252], ["Si", 0.8697, 0.536, 0.6844], ["O", 0.375, 0.1295, 0.5897], ["O", 0.5771, 0.1199, 0.4562], ["N", 0.3014, 0.9645, 0.632], ["Si", 0.7248, 0.2476, 0.6867], ["N", 0.3174, 0.6893, 0.652], ["O", 0.5722, 0.163, 0.9764], ["Si", 0.1104, 0.2871, 0.9044], ["O", 0.4026, 0.2431, 0.6522], ["Si", 0.3098, 0.9954, 0.58], ["Si", 0.5557, 0.1485, 0.506], ["Si", 0.4044, 0.0905, 0.6488], ["Si", 0.7481, 0.6617, 0.8586], ["O", 0.6039, 0.545, 0.7486], ["Si", 0.7356, 0.6049, 0.7592], ["O", 0.9146, 0.411, 0.4495], ["O", 0.2841, 0.9737, 0.8901], ["N", 0.2418, 0.4294, 0.6715], ["O", 0.9804, 0.4428, 0.6728], ["O", 0.3879, 0.9032, 0.5517], ["Si", 0.126, 0.4821, 0.8376], ["N", 0.0221, 0.6446, 0.9201], ["N", 0.0214, 0.226, 0.5371], ["O", 0.7914, 0.2396, 0.8035], ["O", 0.1381, 0.6663, 0.9913], ["O", 0.4545, 0.7946, 0.9003], ["O", 0.0865, 0.3207, 0.6142], ["O", 0.3923, 0.0119, 0.7786], ["N", 0.3845, 0.3508, 0.9778], ["Si", 0.5611, 0.4047, 0.7461], ["O", 0.4005, 0.2434, 0.7928], ["O", 0.3966, 0.0749, 0.6995], ["N", 0.3731, 0.3738, 0.453], ["Si", 0.6508, 0.8016, 0.7027], ["O", 0.08, 0.6385, 0.6187], ["O", 0.2283, 0.7625, 0.9227], ["Si", 0.739, 0.0057, 0.5537], ["N", 0.1126, 0.5908, 0.4513], ["O", 0.647, 0.4139, 0.9466], ["O", 0.799, 0.8813, 0.5346], ["N", 0.6506, 0.4647, 0.5794], ["O", 0.8397, 0.5267, 0.7341], ["O", 0.0649, 0.3122, 0.9519], ["O", 0.4111, 0.1705, 0.5137], ["O", 0.7467, 0.5222, 0.6571], ["O", 0.5954, 0.9116, 0.7306], ["Si", 0.9626, 0.7786, 0.8997], ["O", 0.4315, 0.3665, 0.7255], ["Si", 0.0146, 0.6064, 0.5748], ["Si", 0.7821, 0.5053, 0.5558], ["O", 0.9538, 0.8678, 0.4734], ["Si", 0.5037, 0.893, 0.5207], ["O", 0.3084, 0.8659, 0.7116], ["O", 0.9987, 0.7267, 0.5435], ["O", 0.7372, 0.7309, 0.7334], ["O", 0.8426, 0.2473, 0.7178], ["O", 0.2339, 0.3025, 0.55], ["Si", 0.0799, 0.0827, 0.5277], ["Si", 0.3434, 0.3985, 0.9278], ["O", 0.743, 0.9937, 0.6031], ["O", 0.7486, 0.6055, 0.5204], ["O", 0.555, 0.7187, 0.6787], ["O", 0.237, 0.3952, 0.8254], ["Si", 0.1124, 0.1771, 0.7365], ["O", 0.0925, 0.2344, 0.6902], ["O", 0.2053, 0.5935, 0.8575], ["Si", 0.5597, 0.4013, 0.5417], ["Si", 0.2534, 0.5781, 0.6878], ["Si", 0.8533, 0.1754, 0.7626], ["O", 0.4331, 0.6504, 0.8359], ["O", 0.0584, 0.5358, 0.7951], ["O", 0.2067, 0.051, 0.5495]]}, "definitions": "The barrier for holes is the channel's valence edge less the insulator's, and that for electrons is the insulator's conduction edge less the channel's. By our own rule, the glass's valence edge passes over one filled level for every 20 anions, which in oxides usually puts it 0.2 to 0.7 eV under the highest, and with nitrogen can put it further. Its conduction edge passes over up to as many empty levels that are spread over fewer than ten atoms.", "notes_on_the_results": {"why_null": "Most of this design's stacks have no gap, so charge can cross their interfaces and pin the line-up. The mean barriers are left null, as are those of each stack with no gap."}, "run_times": ["r²SCAN and HSE06 on the channel's crystal in our DFT code (8 atoms): 40 s on 16 vCPUs (AMD EPYC).", "melt, quench and vibrations of the glass with PET-MAD, 6 runs (121 atoms): 1,526 to 1,768 s each on 4 vCPUs (Intel Xeon).", "r²SCAN relaxation of the glass in our DFT code, 6 runs (121 atoms): 119 to 493 s each on 16 vCPUs (AMD EPYC, Intel Xeon).", "levels of the glass in our DFT code, once with HSE06 and twice with dielectric-dependent PBE0, 6 runs (121 atoms): 172 to 542 s each on 16 vCPUs (AMD EPYC, Intel Xeon).", "melt and quench of the insulator on the channel with PET-MAD, 10 runs (241 atoms): 733 to 1,378 s each on 16 vCPUs (AMD EPYC, Intel Xeon).", "r²SCAN relaxation of the stack in our DFT code, 10 runs (241 atoms): 123 to 526 s each on 16 vCPUs (AMD EPYC, Intel Xeon)."]}